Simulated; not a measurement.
{"formula": "Cs2AmTe3O12", "space_group": "R-3m", "property": "relaxed structure and formation energy", "method": {"name": "r²SCAN", "program": "dft", "known_error": "On compounds of Pa to Cm in our tests, with or without rVV10, it missed over 50 measured formation enthalpies by 0.07 to 0.08 eV per atom and 147 volumes by 2.2% on average."}, "notes": ["DFT took every step of the relaxation. No distortion of lower symmetry was looked for, except any that an order of spins or orbitals brings, so the crystal may be unstable against one.", "The values with spin–orbit coupling rest on a further run, with no atom moved and the spins started along c. All the others leave it out. With Pa to Cm we haven't tested the coupling's effect on the formation energy against measurement, and it can differ much between functionals and between programs.", "The hull is built from a list of measured and predicted phases of these elements, in the same method. Most of those were relaxed by a learned potential and then loosely by DFT, which in a few left the potential's cell as it was.", "In our tests the cohesive energies of Th to Cm missed by up to 1 eV per atom.", "The density takes Am's mass number as 243.", "A label such as O1 counts that element's sites, in the structure's order.", "Our list of phases has no other structure of this formula, so none was compared.", "Nearly all the compounds of Am from which the hull is built are copies of like elements' compounds, so a missing competing phase is likelier than usual.", "A partly filled 5f shell has several states in r²SCAN, and a calculation can end in one that is up to 0.1 eV per atom above the lowest, with another gap and another ranking of the magnetic orders. In our tests against measurement, r²SCAN bound trivalent americium too weakly, by about 0.8 eV for each Am atom, and tetravalent by 0.4. So it can make americium divalent where it really isn't.", "The moments on americium are the spins alone, without the orbital moment, which opposes the spin and is usually as large or larger. The real moments on americium, and their order, may be quite different, or they may vanish.", "Americium has no stable isotope, so this crystal is radioactive.", "Its gap is called direct or indirect in the zone of the magnetic cell, which is twice as large as the crystal's primitive cell and folds its bands. r²SCAN puts the filled 5f levels of americium too high and the empty ones too low, so the real gap may be much wider than r²SCAN's, as it was by 1.5 to 2 eV in our tests of three dioxides.", "With spin–orbit coupling a gap in r²SCAN is usually too narrow, so it needn't be nearer the real one than the gap without.", "r²SCAN can choose the wrong magnetic order, or give one to a crystal that really has none."], "caution": "Some of these results are doubtful; see the notes after them.", "structure": {"cell": {"a": 7.277, "c": 19.168}, "sites": [["Cs", "6c", 0, 0, 0.3793], ["Am", "3a", 0, 0, 0], ["Te", "9d", 0.5, 0, 0.5], ["O", "18h", 0.1308, 0.8692, 0.185], ["O", "18h", 0.1368, 0.8632, 0.9295]], "relaxed_in": "r²SCAN", "before_relaxation": {"source": "a guess, made by putting other elements into another crystal's structure, with its cell estimated from like compounds, by learned potentials and a fit to DFT's volumes", "space_group": "R-3m", "cell": {"a": 7.272, "c": 18.636}, "sites": [["Cs", "6c", 0, 0, 0.3804], ["Am", "3a", 0, 0, 0], ["Te", "9d", 0.5, 0, 0.5], ["O", "18h", 0.1292, 0.8708, 0.1838], ["O", "18h", 0.1358, 0.8642, 0.9336]]}}, "values": {"formation_energy_eV_per_atom": -1.651, "energy_above_hull_meV_per_atom": 0, "cohesive_energy_eV_per_atom": 4.13, "band_gap_eV": 1.24, "gap_is_direct": true, "least_direct_gap_eV": 1.24, "density_g_per_cm3": 6.14, "volume_Å3_per_atom": 16.28, "magnetic_order": "antiferromagnetic", "kind_of_order_is_decided_in_this_method": true, "net_moment_μB_per_formula_unit": 0.0, "formation_energy_with_spin_orbit_eV_per_atom": -1.657, "band_gap_with_spin_orbit_eV": 0.68, "dimensions_of_bonding": 3, "is_polar": false, "nearest_neighbours_Å": {"Te–O": 1.88, "Am–O": 2.19, "Cs–O": 3.22}, "neighbours": {"Cs": "15 O (3 at 3.22, 3 at 3.33 and 9 at 3.69 Å) [3 more O at 4.07 Å]", "Am": "6 O at 2.19 Å [AmO₆ octahedron, angles 86 to 94°]", "Te": "6 O (2 at 1.88 and 4 at 1.95 Å) [TeO₆ octahedron, angles 86 to 94°]", "O1": "2 Te at 1.95 Å (138° apart) and 1 Cs at 3.22 Å", "O2": "1 Te at 1.88 Å, 1 Am at 2.19 Å and 3 Cs (1 at 3.33 and 2 at 3.69 Å)"}, "lowest_mixture_of_other_formulas": [{"formula": "CsTe2O6", "space_group": "R-3m", "share_of_atoms": 0.667, "formation_energy_eV_per_atom": -1.29, "structure_is_from": "the Materials Project"}, {"formula": "AmO2", "space_group": "Fm-3m", "share_of_atoms": 0.167, "formation_energy_eV_per_atom": -3.092}, {"formula": "Cs2TeO4", "space_group": "Pnma", "share_of_atoms": 0.13, "formation_energy_eV_per_atom": -1.53, "structure_is_from": "the Materials Project"}, {"formula": "O2", "space_group": "C2/m", "share_of_atoms": 0.037, "formation_energy_eV_per_atom": -0.028, "structure_is_from": "the Materials Project"}], "energy_above_that_mixture_meV_per_atom": -76}, "notes_on_the_results": {"notes": ["Through its 6 O, Am shares corners with 6 Te. Through its 6 O, Te shares corners with 2 Am and 4 Te (Te–O–Te 138°). That count leaves out Cs.", "The formation energy is relative to bcc Cs, distorted double hcp Am (antiferromagnetic in r²SCAN, unlike the real metal), trigonal Te and O₂ molecules.", "The relaxed crystal is itself among the listed phases, one built by analogy with a form of Cs₂UTe₃O₁₂.", "Its band edges weren't searched for again with spin–orbit coupling, so its gap with that may be too wide."]}, "run_times": {"relaxation_and_ground_state": ["r²SCAN single point, 5 runs (spin-polarised): from 13 s (18 atoms, 25 k-points, light settings) to 39 s (18 atoms, 50 k-points) on 4 vCPUs, summing to 1.8 min.", "r²SCAN single point, 5 runs (spin-polarised): from 11 s (36 atoms, 18 k-points, light settings) to 66 s (36 atoms, 100 k-points) on 16 vCPUs, summing to 2.3 min.", "r²SCAN relaxation (18 atoms, 4×4×4 k-mesh, spin-polarised, 8 steps): 81 s on 16 vCPUs (Intel Xeon).", "r²SCAN single point with band energies, 4 runs (36 atoms, spin-polarised): from 26 s (12 k-points, bands at 13 k-points) to 3.2 min (100 k-points, bands at 69 k-points) on 16 vCPUs (Intel Xeon), summing to 6.7 min.", "r²SCAN+SOC single point with band energies (36 atoms, 12 k-points, bands at 13 k-points): 6.0 min on 16 vCPUs (Intel Xeon).", "Together these used 4.5 vCPU-hours."]}}